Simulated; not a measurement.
{"formula": "Rb3Y2ZrS6", "space_group": "C2/m", "property": "Bader charges", "method": {"name": "r²SCAN+rVV10, with Bader's analysis of the density", "program": "our DFT code", "known_error": "In our tests on over 100 crystals, our DFT code's and VASP's mean charges of an element differed by 0.01 e in the median, and by about 0.3 e at most, in perchlorates, where our DFT code's match a calculation with all the electrons."}, "notes": ["A Bader charge is not an oxidation state: in a salt it's usually smaller, and in an alloy it also counts how the atoms share the space.", "Our own script averages the atoms' charges, and gives any maximum of the density on a bond between two like atoms of a non-metal or metalloid to those atoms.", "Electrons between the atoms, as in an electride, count as an atom's unless the density has a maximum there."], "values": {"mean_charges_e": {"Rb": 0.78, "Y": 1.98, "Zr": 2.1, "S": -1.4}, "mean_basin_volumes_Å3": {"Rb": 26.3, "Y": 14.7, "Zr": 13.6, "S": 31.1}}, "structure": {"cell": {"a": 6.83, "b": 11.835, "c": 7.961, "beta": 106.66}, "sites": [["Rb", "2a", 0, 0, 0], ["Rb", "4g", 0, 0.33, 0], ["Y", "4h", 0, 0.1662, 0.5], ["Zr", "2d", 0, 0.5, 0.5], ["S", "4i", 0.2448, 0, 0.6948], ["S", "8j", 0.2242, 0.34, 0.6931]], "relaxed_in": "r²SCAN+rVV10", "starting_structure": "a calculated one from the Alexandria database"}, "ground_state": {"method": "r²SCAN+rVV10", "program": "our DFT code", "energy_above_hull_meV_per_atom": 39, "magnetic_order": "none"}, "notes_on_the_results": {"notes": ["The remaining notes are on the crystal's structure and ground state.", "The ground state's Fermi level lies about 0.4 eV above a gap of about 2.2 eV, with 1 electron between them for every 12 atoms."]}, "run_times": {"this_property": ["Our DFT code, r²SCAN+rVV10 single point with Bader charges (12 atoms, 360 k-points): 24 s on 16 vCPUs (Intel Xeon)."]}}